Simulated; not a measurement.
{"formula": "Nb6Cr5Al", "space_group": "Immm", "property": "orbital make-up of the electronic states", "method": {"name": "r²SCAN, with Löwdin's projections of the states", "program": "our DFT code", "known_error": "In our tests on 61 crystals, our DFT code and VASP agreed within 0.05 eV on a centre and 1 point on a share nine times in ten, but another choice of orbitals often changes a share by 10 to 60% of itself, and typically moves a centre by 0.1 eV, or by 0.3 for an early metal's d and 0.7 for a metal's p."}, "notes": ["Our DFT code projects the states on free atoms' orbitals, made orthogonal by Löwdin's method, and our own script averages over energy, so counts and shares are approximate.", "A shell's centre is the mean energy of the middle 80% of its filled states, over all its element's atoms, and its marks are the means around their 10% and 90% points. Its count includes its share of the bonds, so a formally empty shell has one too.", "Energies are from the Fermi level, and states are counted down to −17 eV. A shell may have gaps between its marks, so its centre is a mean and needn't be a level. Weight in a distant band can pull a mark far out, and the centre too.", "Densities of states are of both spins, and are converged to about 5%, except beside narrow peaks and in dips. Those at the Fermi level are averaged over about 0.1 eV, so beside a steep edge they take in its tail.", "The rest of the states lies in shells that aren't named, such as most elements' outer s, or in no orbital, as between the atoms. Most metals' empty p shells aren't projected on, so their neighbours' counts and shares take in part of that weight.", "The remaining notes are on the crystal's structure and ground state.", "r²SCAN puts the magnetic metals Cr, Fe and Co too low in energy beside many of their compounds, so one that has been made can seem unstable, most of all where that element is among its competing phases."], "caution": "The crystal's structure or ground state is in some doubt; see the notes after the results.", "structure": {"cell": {"a": 4.384, "b": 6.26, "c": 13.213}, "sites": [["Nb", "4g", 0, 0.238, 0], ["Nb", "8l", 0, 0.2546, 0.3302], ["Cr", "2b", 0, 0.5, 0.5], ["Cr", "4i", 0, 0, 0.1689], ["Cr", "4j", 0.5, 0, 0.3399], ["Al", "2c", 0.5, 0.5, 0]], "relaxed_in": "r²SCAN", "starting_structure": "a guess, made by putting other elements into a known structure and scaling its cell"}, "values": {"filled_shells": {"Nb 4d": {"electrons_per_atom": 4.3, "centre_eV": -2.14, "lower_mark_eV": -3.8, "upper_mark_eV": -0.6}, "Cr 3d": {"electrons_per_atom": 5.2, "centre_eV": -1.47, "lower_mark_eV": -3.1, "upper_mark_eV": -0.4}, "Al 3p": {"electrons_per_atom": 2.3, "centre_eV": -2.81, "lower_mark_eV": -4.7, "upper_mark_eV": -0.6}}, "states_at_the_fermi_level_per_eV_per_atom": 0.78, "mean_states_per_eV_per_atom_in_ranges_from_the_fermi_level": {"−1.5 to 0 eV": 1.41, "−0.3 to 0 eV": 0.98, "0 to 0.3 eV": 0.6, "0 to 1.5 eV": 0.62}, "shares_at_the_fermi_level_percent": {"Cr 3d": 51, "Nb 4d": 31, "Al 3p": 3, "the rest": 15}, "states_at_the_fermi_level_per_eV_per_atom_of_its_element": {"Nb 4d": 0.49, "Cr 3d": 0.95, "Al 3p": 0.29}}, "ground_state": {"method": "r²SCAN", "program": "our DFT code", "energy_above_hull_meV_per_atom": 190, "magnetic_order": "ferromagnetic", "kind_of_order_is_decided_in_this_method": false}, "notes_on_the_results": {"notes": ["Within 1.5 eV of the Fermi level the density of states, per eV and atom and averaged over about 0.1 eV, is highest (1.70) at −0.80 eV. Within 1.5 eV of the Fermi level it is lowest (0.46) at +0.40 eV.", "The remaining notes are on the crystal's structure and ground state.", "The magnetic order is undecided, since the lowest states are too close to rank with confidence. DFT often gives a metal weak moments that the real one lacks, so this one's may not be real."]}, "run_times": {"this_property": ["Our DFT code, r²SCAN single point with density of states (12 atoms, 9×9×9 k-mesh, 16×16×16 k-mesh for the density of states, spin-polarised): 4.2 min on 16 vCPUs (AMD EPYC)."]}}